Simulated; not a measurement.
{"material": "amorphous Nb₀.₆Hf₀.₄O₁.₆₇N₀.₄₂ on InGaAs₂", "family": "amorphous insulators on silicon, germanium and other cubic channels", "design": {"channel": "InGaAs2", "host": "Nb", "guest": "Hf", "share": 0.4, "nitrogen": 0.2}, "what": "one cell of amorphous Nb₀.₆Hf₀.₄O₁.₆₇N₀.₄₂", "formula": "Hf13Nb20N14O55", "method": "Quenched from the melt with the learned potential PET-MAD, which also gave the vibrations, and relaxed with its cell in r²SCAN (our DFT code). The gap with vibrations is from one snapshot, so its difference from the gap at rest is noisy. A gap is at Γ. It passes over one filled level for every 20 anions, and up to as many empty ones that are spread over fewer than ten atoms. The optical permittivity is from r²SCAN in VASP.", "check_against_measurements": {"summary": "This method failed its check, against internal photoemission from one group on 12 channels and photoemission from seven groups on silicon. Between channels, a change in the insulator's conduction edge over the channel's valence edge was 0.68 eV off (root mean square), where 0.5 was allowed and predicting no change gives 0.70. A change of insulator was 0.69 eV off for electrons, against 0.64, and 0.87 for holes, against 0.92. Without silica, both were about twice as far off as predicting no change. Against internal photoemission, the conduction edges of insulators other than silica lay 0.5 eV too low on silicon, on average, and 0.5 eV too high on germanium. Barriers for holes were 0.7 eV too high on average, and Al₂O₃'s and HfO₂'s on silicon 0.9 to 2.3 eV too high. Nine of the alloy channels weren't compared, SiGe among them. The channel's gap, which the barrier for electrons subtracts, is unchecked, as are the density, the permittivity and the bonds.", "properties": {}}, "caveats": ["By our own rule, a cell is partly crystallised if its cations' strongest Bragg peak is over half a perfect crystal's. Glassy ones have 0.15 to 0.4 of it, and some lie between.", "The hybrid's gaps of these glasses can miss those of real films by about 2 eV either way. Silica's is 9.9 eV against a measured 8.9 (Afanas'ev and Stesmans, 2000)."], "quench_ps": 13.8, "partly_crystallised": false, "gap_ev": {"r2scan": 2.989, "hse06": 3.863, "dielectric_dependent_pbe0": 4.216, "dielectric_dependent_pbe0_with_vibrations": 4.068}, "cations": {"Hf": {"anions_around": 5.923, "median_bond_angstrom": 2.115}, "Nb": {"anions_around": 5.5, "median_bond_angstrom": 1.997}}, "largest_force_left_ev_angstrom": 0.026, "structure_from_learned_potential": {"lattice_angstrom": [[11.392, 0.0, 0.0], [0.0, 11.392, 0.0], [0.0, 0.0, 11.392]], "sites_fractional": [["Hf", 0.3614, 0.4746, 0.5581], ["Hf", 0.7479, 0.3982, 0.8247], ["O", 0.5237, 0.7571, 0.0164], ["O", 0.4851, 0.2261, 0.9299], ["Nb", 0.1431, 0.8557, 0.845], ["O", 0.9858, 0.8298, 0.8483], ["O", 0.5957, 0.6544, 0.8241], ["Nb", 0.6579, 0.7951, 0.7548], ["O", 0.4917, 0.1048, 0.7072], ["O", 0.126, 0.088, 0.1634], ["Hf", 0.5789, 0.8013, 0.189], ["N", 0.9979, 0.9653, 0.5933], ["O", 0.7463, 0.08, 0.3212], ["Nb", 0.3878, 0.8376, 0.9588], ["Nb", 0.2273, 0.3083, 0.7447], ["Hf", 0.8376, 0.7116, 0.2299], ["O", 0.4073, 0.7718, 0.2247], ["O", 0.1476, 0.0858, 0.4103], ["O", 0.6654, 0.0782, 0.0025], ["N", 0.8329, 0.4398, 0.6567], ["Hf", 0.1601, 0.4549, 0.306], ["O", 0.3287, 0.9987, 0.2884], ["O", 0.8656, 0.2932, 0.922], ["O", 0.1716, 0.7914, 0.2449], ["N", 0.3796, 0.3073, 0.6549], ["O", 0.5562, 0.0646, 0.4585], ["O", 0.9613, 0.7089, 0.0998], ["N", 0.9921, 0.6415, 0.5259], ["Hf", 0.1407, 0.5525, 0.7768], ["O", 0.0519, 0.3806, 0.7613], ["Nb", 0.9876, 0.4064, 0.9947], ["Nb", 0.9829, 0.3281, 0.5964], ["N", 0.9665, 0.6175, 0.7665], ["Nb", 0.8663, 0.9529, 0.6829], ["Nb", 0.1435, 0.0485, 0.5773], ["O", 0.6225, 0.4555, 0.9484], ["O", 0.8105, 0.7833, 0.675], ["O", 0.3992, 0.8385, 0.7995], ["N", 0.9606, 0.3868, 0.1552], ["Nb", 0.8718, 0.6147, 0.6276], ["Nb", 0.729, 0.0292, 0.1693], ["O", 0.2021, 0.9382, 0.7097], ["O", 0.6805, 0.6517, 0.1357], ["O", 0.5868, 0.2215, 0.171], ["Nb", 0.5185, 0.2515, 0.7692], ["O", 0.9271, 0.8103, 0.3468], ["N", 0.6912, 0.2217, 0.804], ["O", 0.1347, 0.993, 0.9342], ["O", 0.5947, 0.2534, 0.5645], ["O", 0.0651, 0.6072, 0.2955], ["Nb", 0.7893, 0.1404, 0.9057], ["O", 0.8966, 0.0595, 0.8128], ["Nb", 0.0592, 0.7368, 0.4088], ["Nb", 0.2526, 0.1513, 0.3017], ["O", 0.2927, 0.4778, 0.4037], ["O", 0.3275, 0.0178, 0.5573], ["Nb", 0.926, 0.6641, 0.9221], ["O", 0.6907, 0.9381, 0.8103], ["N", 0.1947, 0.8166, 0.4791], ["Hf", 0.879, 0.3968, 0.3292], ["O", 0.0868, 0.2592, 0.0094], ["O", 0.7389, 0.3368, 0.4166], ["O", 0.8728, 0.2155, 0.5665], ["O", 0.1566, 0.2841, 0.2571], ["O", 0.7025, 0.6112, 0.5656], ["O", 0.5648, 0.8104, 0.6233], ["O", 0.5546, 0.9857, 0.1671], ["Hf", 0.722, 0.1539, 0.4772], ["Nb", 0.0006, 0.2013, 0.1663], ["Nb", 0.4437, 0.1361, 0.5415], ["O", 0.392, 0.6435, 0.6018], ["O", 0.7731, 0.7393, 0.9184], ["N", 0.7569, 0.8729, 0.1735], ["O", 0.257, 0.4354, 0.8466], ["O", 0.343, 0.1768, 0.136], ["N", 0.8328, 0.5216, 0.9491], ["N", 0.0139, 0.3975, 0.4483], ["O", 0.3573, 0.2158, 0.4094], ["O", 0.3714, 0.9984, 0.9984], ["O", 0.8242, 0.5581, 0.308], ["Nb", 0.3056, 0.8456, 0.3335], ["Hf", 0.1424, 0.6657, 0.1157], ["Hf", 0.2206, 0.1228, 0.0053], ["Nb", 0.5013, 0.1371, 0.0778], ["N", 0.2331, 0.7718, 0.981], ["O", 0.757, 0.0186, 0.5864], ["O", 0.2012, 0.7167, 0.737], ["O", 0.2264, 0.5255, 0.1618], ["N", 0.0708, 0.5541, 0.9665], ["O", 0.6301, 0.7409, 0.3458], ["Hf", 0.3213, 0.8097, 0.6197], ["Hf", 0.5533, 0.6869, 0.492], ["N", 0.1206, 0.2044, 0.6288], ["O", 0.4189, 0.8101, 0.4563], ["Hf", 0.6659, 0.4258, 0.5558], ["O", 0.2014, 0.4733, 0.6294], ["Nb", 0.6661, 0.609, 0.9736], ["O", 0.2604, 0.188, 0.8478], ["O", 0.5943, 0.4115, 0.7231], ["O", 0.8698, 0.1181, 0.088], ["O", 0.926, 0.2157, 0.3049], ["O", 0.5263, 0.5044, 0.4788]]}, "structure_after_r2scan": {"lattice_angstrom": [[11.69, 0.011, 0.206], [0.011, 10.922, 0.08], [0.206, 0.08, 11.383]], "sites_fractional": [["Hf", 0.3699, 0.4861, 0.5542], ["Hf", 0.7422, 0.3904, 0.8251], ["O", 0.523, 0.7503, 0.0193], ["O", 0.4882, 0.2225, 0.9247], ["Nb", 0.1537, 0.853, 0.8577], ["O", 0.0058, 0.8155, 0.8906], ["O", 0.6077, 0.6628, 0.8212], ["Nb", 0.6748, 0.8097, 0.7589], ["O", 0.4875, 0.098, 0.6967], ["O", 0.1421, 0.0889, 0.1626], ["Hf", 0.581, 0.7978, 0.1888], ["N", 0.0093, 0.9377, 0.5411], ["O", 0.7372, 0.0992, 0.3067], ["Nb", 0.3854, 0.8345, 0.9672], ["Nb", 0.2223, 0.3032, 0.7286], ["Hf", 0.8259, 0.7133, 0.2535], ["O", 0.4153, 0.7592, 0.2361], ["O", 0.1612, 0.0812, 0.4005], ["O", 0.6782, 0.1104, 0.0126], ["N", 0.8306, 0.4325, 0.6578], ["Hf", 0.1635, 0.4671, 0.3272], ["O", 0.342, 0.0023, 0.2829], ["O", 0.8595, 0.2714, 0.903], ["O", 0.1747, 0.7967, 0.257], ["N", 0.3816, 0.3091, 0.6441], ["O", 0.5464, 0.0703, 0.4438], ["O", 0.946, 0.6959, 0.1157], ["N", 0.0031, 0.6513, 0.5342], ["Hf", 0.1275, 0.5497, 0.7756], ["O", 0.0455, 0.3775, 0.7428], ["Nb", 0.9707, 0.3937, 0.9906], ["Nb", 0.9704, 0.3128, 0.6006], ["N", 0.957, 0.6215, 0.7721], ["Nb", 0.8774, 0.984, 0.6244], ["Nb", 0.1479, 0.0351, 0.5637], ["O", 0.6165, 0.4519, 0.9487], ["O", 0.824, 0.8047, 0.6795], ["O", 0.3773, 0.8497, 0.8082], ["N", 0.9385, 0.3715, 0.1504], ["Nb", 0.8774, 0.6222, 0.6333], ["Nb", 0.7377, 0.0318, 0.1606], ["O", 0.187, 0.9361, 0.7057], ["O", 0.6768, 0.6416, 0.1396], ["O", 0.5612, 0.2402, 0.1781], ["Nb", 0.5101, 0.2474, 0.7606], ["O", 0.9214, 0.8189, 0.3487], ["N", 0.6829, 0.2093, 0.7808], ["O", 0.1479, 0.0004, 0.935], ["O", 0.5882, 0.2569, 0.5586], ["O", 0.059, 0.6129, 0.3096], ["Nb", 0.7732, 0.1157, 0.8714], ["O", 0.8971, 0.0382, 0.7806], ["Nb", 0.0576, 0.7634, 0.4197], ["Nb", 0.2592, 0.1615, 0.2889], ["O", 0.3008, 0.5079, 0.4037], ["O", 0.3271, 0.0214, 0.559], ["Nb", 0.9177, 0.6623, 0.9392], ["O", 0.6799, 0.9576, 0.8315], ["N", 0.2071, 0.8178, 0.4847], ["Hf", 0.8868, 0.3893, 0.3328], ["O", 0.0842, 0.2545, 0.0042], ["O", 0.7528, 0.3287, 0.428], ["O", 0.8684, 0.1704, 0.5732], ["O", 0.1554, 0.2953, 0.264], ["O", 0.7098, 0.624, 0.5767], ["O", 0.5754, 0.8262, 0.6381], ["O", 0.56, 0.9871, 0.1591], ["Hf", 0.7071, 0.145, 0.47], ["Nb", 0.0048, 0.1879, 0.1688], ["Nb", 0.4376, 0.1475, 0.5317], ["O", 0.4045, 0.6517, 0.6138], ["O", 0.772, 0.7451, 0.9247], ["N", 0.7542, 0.8678, 0.1661], ["O", 0.2313, 0.4197, 0.8475], ["O", 0.3412, 0.1957, 0.1278], ["N", 0.8245, 0.5112, 0.9467], ["N", 0.0124, 0.3891, 0.4593], ["O", 0.3542, 0.2293, 0.4026], ["O", 0.3721, 0.9988, 0.0111], ["O", 0.819, 0.5523, 0.3354], ["Nb", 0.3139, 0.8446, 0.3364], ["Hf", 0.1265, 0.6679, 0.1291], ["Hf", 0.2286, 0.1386, 0.998], ["Nb", 0.5016, 0.142, 0.0818], ["N", 0.2355, 0.7672, 0.9961], ["O", 0.7435, 0.9827, 0.5423], ["O", 0.2034, 0.7115, 0.7448], ["O", 0.2128, 0.5262, 0.1692], ["N", 0.0572, 0.5453, 0.97], ["O", 0.6429, 0.7469, 0.3485], ["Hf", 0.3217, 0.8172, 0.6246], ["Hf", 0.5633, 0.7043, 0.503], ["N", 0.1145, 0.1928, 0.6258], ["O", 0.4265, 0.8203, 0.4621], ["Hf", 0.6709, 0.4329, 0.5568], ["O", 0.2137, 0.476, 0.6314], ["Nb", 0.6592, 0.6095, 0.9766], ["O", 0.2757, 0.1833, 0.831], ["O", 0.5953, 0.4127, 0.7214], ["O", 0.8908, 0.0928, 0.1008], ["O", 0.9399, 0.2002, 0.3141], ["O", 0.5372, 0.5174, 0.4819]]}, "run_times": ["r²SCAN and HSE06 on the channel's crystal in our DFT code (8 atoms): 279 s on 16 vCPUs (AMD EPYC).", "melt, quench and vibrations of the glass with PET-MAD, 6 runs (102 atoms): 808 to 2,005 s each on 4 vCPUs (AMD EPYC, Intel Xeon).", "r²SCAN relaxation of the glass in our DFT code, 6 runs (102 atoms): 357 to 1,742 s each on 16 vCPUs (Intel Xeon).", "levels of the glass in our DFT code, once with HSE06 and twice with dielectric-dependent PBE0, 6 runs (102 atoms): 383 to 773 s each on 16 vCPUs (Intel Xeon).", "melt and quench of the insulator on the channel with PET-MAD, 10 runs (238 atoms): 601 to 1,536 s each on 16 vCPUs (AMD EPYC, Intel Xeon).", "r²SCAN relaxation of the stack in our DFT code, 10 runs (238 atoms): 359 to 952 s each on 16 vCPUs (Intel Xeon)."]}